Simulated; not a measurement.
{"formula": "Ge5Si11", "space_group": "P1", "property": "surface energy and band edges", "of": {"face": "(0 1 0)", "terminations": ["Ge, with Ge at 0.09 Å, Si at 0.60 Å and Si at 0.71 Å beneath it as cut", "Si, with Ge at 0.18 Å, Si at 0.60 Å, Si at 0.79 Å and Ge at 1.20 Å beneath it as cut"]}, "method": {"name": "r²SCAN on a slab, with HSE06 for the band edges that are marked so", "program": "dft", "known_error": "In our tests on ten faces, ionisation energies were on average 0.4 eV off in HSE06 and 0.8 in r²SCAN, and up to 1.1 and 1.7 too low (MgO), and seven faces' affinities 0.3 and 0.4 eV off on average, and up to 0.9 and 1.2; the surface energy is untested."}, "notes": ["The band edges given are the crystal's own.", "The surface stress is rough: in our test on one face of a metal, it went from 0.8 to 1.9 N/m with the mesh and the thickness.", "The cut breaks 4.3 Ge–Si (2.39 to 2.40 Å), 2.9 Ge–Ge (2.44 Å) and 2.9 Si–Si (2.37 to 2.38 Å) bonds per nm², for the two new faces together.", "The slab's two sides differ, so its energy and stress are their means, and any pair of numbers is in the order of the terminations.", "The slab is bare and stoichiometric. A learned potential (PET-OMat) chose its cut and starting positions, from which r²SCAN relaxed it, with its middle held. A reconstruction may have been missed."], "caution": "Some of these results are doubtful; see the notes after them.", "structure": {"cell": {"a": 6.746, "b": 10.303, "c": 10.304, "alpha": 81.78, "beta": 83.73, "gamma": 70.9}, "sites": [["Ge", "1a", 0, 0, 0], ["Ge", "1a", 0.0012, 0.2508, 0.2502], ["Ge", "1a", 0.0026, 0.8747, 0.3741], ["Ge", "1a", 0.3693, 0.6746, 0.7389], ["Ge", "1a", 0.3714, 0.4253, 0.4812], ["Ge", "1a", 0.3719, 0.0438, 0.6136], ["Ge", "1a", 0.4946, 0.4347, 0.6924], ["Ge", "1a", 0.5025, 0.1852, 0.4356], ["Ge", "1a", 0.8723, 0.7317, 0.5513], ["Ge", "1a", 0.8784, 0.3564, 0.674], ["Si", "1a", 0.0007, 0.6251, 0.1264], ["Si", "1a", 0.0001, 0.375, 0.8794], ["Si", "1a", 0.3711, 0.2931, 0.8656], ["Si", "1a", 0.3738, 0.547, 0.1103], ["Si", "1a", 0.3793, 0.17, 0.2312], ["Si", "1a", 0.3799, 0.7965, 0.3584], ["Si", "1a", 0.379, 0.9192, 0.9876], ["Si", "1a", 0.4967, 0.8105, 0.562], ["Si", "1a", 0.4994, 0.3132, 0.0637], ["Si", "1a", 0.4984, 0.0608, 0.8182], ["Si", "1a", 0.5018, 0.9369, 0.188], ["Si", "1a", 0.502, 0.5654, 0.3093], ["Si", "1a", 0.5016, 0.6868, 0.9424], ["Si", "1a", 0.8707, 0.2367, 0.0467], ["Si", "1a", 0.8692, 0.9836, 0.7971], ["Si", "1a", 0.8729, 0.8577, 0.1716], ["Si", "1a", 0.8732, 0.4874, 0.2966], ["Si", "1a", 0.874, 0.608, 0.9261], ["Si", "1a", 0.878, 0.1089, 0.4239], ["Si", "1a", 0.9922, 0.7503, 0.7564], ["Si", "1a", 0.9958, 0.4991, 0.4983], ["Si", "1a", 0.9956, 0.1209, 0.6269]], "relaxed_in": "r²SCAN", "starting_structure": "a calculated one from the Open Quantum Materials Database", "slab": {"atoms": 96, "thickness_A": 29.0, "surface_cell": {"a": 6.75, "b": 10.3, "gamma": 96.3}}}, "values": {"mean_surface_energy_J_per_m2": 1.52, "ionisation_energy_eV": [4.74, 4.61], "electron_affinity_eV": [4.0, 3.87], "ionisation_energy_hse06_eV": [4.86, 4.72], "electron_affinity_hse06_eV": [3.78, 3.64], "work_function_eV": [4.54, 4.41], "mean_tensile_surface_stress_averaged_over_directions_N_per_m": 1.6, "outer_atoms_move_out_from_slab_middle_A": [{"Ge": -0.47}, {"Si": -0.61}]}, "ground_state": {"method": "r²SCAN", "program": "dft", "energy_above_hull_meV_per_atom": 7, "magnetic_order": "none"}, "notes_on_the_results": {"notes": ["The slab has no gap, because its faces have states of their own or charge passes between them. Moments or a larger reconstruction could open a gap and lower the energy.", "Broken Ge–Si, Ge–Ge and Si–Si bonds may be left dangling, and a face that rebonds can have a far lower energy and other band edges.", "HSE06 was run on a mesh that is coarse for a slab with no gap, so its band edges are less sure.", "Another cut of this face gives 1.49 J/m², as the mean of its two sides.", "The remaining notes are on the crystal's structure and ground state.", "At its size, the gap in r²SCAN is typically 20 to 40% too narrow, by our tests, and can be under half the real one."]}, "run_times": {"this_property": ["The learned potential PET-OMat, first guess at the structure, which DFT may not use (32 atoms): 9 s on 4 vCPUs (Intel Xeon).", "The learned potential PET-OMat, screening and relaxations of candidate slabs, 5 runs: from 1.9 min (at most 128 atoms, 1 face) to 11 min (at most 128 atoms, 15 faces) on 16 vCPUs (AMD EPYC), summing to 24 min.", "r²SCAN single point, 30 runs: from 21 s (64 atoms, 6 k-points, cell with vacuum) to 19 min (192 atoms, 30 k-points, cell with vacuum) on 16 vCPUs, summing to 2.2 h.", "r²SCAN single point, 3 runs: from 5 s (64 atoms, 36 k-points) to 7 s (64 atoms, 54 k-points, cell with vacuum) on one H100 GPU, summing to 18 s.", "r²SCAN relaxation in a fixed cell, 13 runs (cell with vacuum): from 80 s (64 atoms, 12 k-points, 7 steps) to 12 min (192 atoms, 12 k-points, 6 steps) on 16 vCPUs, summing to 63 min.", "r²SCAN relaxation in a fixed cell (128 atoms, 6 k-points, cell with vacuum, 7 steps): 9 s on one H100 GPU.", "HSE06 single point with band energies (32 atoms, 16 k-points, bands at 7 k-points): 60 s on 32 vCPUs (AMD EPYC).", "r²SCAN single point with band energies, 3 runs: from 12 s (32 atoms, 32 k-points, bands at 1 k-point) to 12 min (192 atoms, 9 k-points, bands at 14 k-points, cell with vacuum) on 16 vCPUs (AMD EPYC), summing to 12 min.", "HSE06 single point, 2 runs (128 atoms, cell with vacuum): 72 min (4 k-points) and 2.3 h (3 k-points) on 32 vCPUs.", "HSE06 single point, 3 runs (64 atoms, 6 k-points, cell with vacuum): 35 to 39 min each on 16 vCPUs (AMD EPYC), summing to 1.8 h.", "Together these used 203 vCPU-hours and 27 s of an H100.", "These runs were for 5 cuts of its faces together."]}}